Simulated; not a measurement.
{"property": "adsorption energy", "adsorbate": "acetone", "adsorbate_name": "acetone", "adsorbate_formula": "C3H6O", "surface": "bare Cu₂O(111)", "series": ["Adsorption of aldehydes and ketones on bare Cu₂O(111), changing the groups on the carbonyl", "Adsorption of acetone on bare oxides, changing the oxide"], "definition": "The energy of the slab with one adsorbate, less those of the relaxed clean slab and the free adsorbate, so that a negative one means binding. It has no zero-point, thermal or spin–orbit term.", "method": "Plane-wave PAW DFT, with a dipole correction and Gaussian smearing of 0.01 eV, extrapolated to none. r²SCAN+rVV10 relaxed the slabs at a cutoff of 570 eV with the Γ point. rev-vdW-DF2, RPBE-D3, HSE06-D3 and ωB97M-V are self-consistent single points on those structures, at 510 eV (570 for ωB97M-V). D3 is the dftd3 library's, with zero damping for RPBE and Becke–Johnson damping for HSE06. The free adsorbate is in a box, at Γ, relaxed from a conformer that the learned potential OrbMol chose. The DFT code's cutoffs are the middle of a smooth edge, and its single points have its search for lower electronic states. The slab's runs have no spin, and that with the adsorbate was tested for a magnetic state.", "slab": "The slab was cut from the bulk crystal, with 4 trilayers, of which the lowest 2 are held. Its back is bare and relaxed. Its cell has 32 O and 64 Cu, and one adsorbate on one side, which is 0.81 per nm².", "search": "The learned potential PET-MAD with D3 and another learned potential proposed poses from 240 starts and 48 further moves. DFT took a few steps in 10 trials, and went on to relax 4. The search was for the whole molecule, and didn't look for its reactions, whose products may lie much lower. Starts were put in contact, so a barrier may lie between the gas and a structure here.", "known_errors": "Against 25 measured energies of small molecules on bare MgO, TiO₂ and ZnO, r²SCAN+rVV10 passed our check. It missed them by 0.12 eV on average (20% of their mean), always binding too strongly, and changes between like cases by 0.08 eV (23%). The other methods' errors in the energies were 9% in rev-vdW-DF2, 17% in RPBE-D3, 24% in HSE06-D3 and 19% in ωB97M-V. In 76 adsorptions of molecules on silicon and, less often, its oxide and nitride, mostly weak ones, the mean differences from our values corrected to CCSD(T) were 8% (0.05 eV) for r²SCAN+rVV10, 10% for rev-vdW-DF2, 12% for ωB97M-V, 15% for RPBE-D3 and 17% for HSE06-D3. In 70 random cases, two searches that were at least as thorough as this one differed by over 0.05 eV in five (by up to 1.2 eV, or about 50%), and in a sixth only one of them found a minimum with the molecule whole. So a lower structure is missed in a few per cent or more. In 25 cases, 1.3 to 2 times the area moved the energy by 0.02 eV on average (1%), and 0.19 at most. In 27 cases on nine crystalline faces, a slab half as thick again moved it by 0.01 eV on average (1%) and 0.08 at most, but on rutile TiO₂(110) the thickness moved it by up to 0.3 eV (12%).", "notes": ["This is the stoichiometric face, whose singly bonded Cu have sunk sideways, 1.6 Å from their sites, and move easily. A face without them may be more stable, and wasn't tried.", "Relaxed again without the adsorbate, the slab ended 0.11 eV below its first form in r²SCAN+rVV10, and the energies count from that lower one. The search was then made again on the lowered slab, and its counts are of that second one."], "adsorption_energy_eV": {"r²SCAN+rVV10": -1.31, "rev-vdW-DF2": -1.15, "RPBE-D3": -1.12, "HSE06-D3": -1.33, "ωB97M-V": -1.39}, "agreement": "The 5 functionals agree on the sign. They span 0.27 eV, or 21% of r²SCAN+rVV10's value.", "log10_of_the_desorption_rate_per_s": {"about": "Only an estimate, which takes the binding energy for the barrier. Its prefactor of 1e16 per second is assumed, and could be off by two or three powers of ten. Each 0.1 eV of error in the energy is about another, and r²SCAN+rVV10 mostly binds too strongly, so the true rate is probably higher, and may lie outside the range. A reaction may come first.", "150 °C": {"r²SCAN+rVV10": 0, "range_over_the_functionals": [-1, 3]}, "300 °C": {"r²SCAN+rVV10": 4, "range_over_the_functionals": [4, 6]}}, "in_r²SCAN+rVV10": {"geometry": {"about": "A bond here is a distance within 0.4 Å of the sum of two covalent radii, or 0.3 Å with H.", "binding": "Its O is bonded to 1 Cu of the surface.", "bonds_to_the_surface": {"adsorbate O (which had bonds to 1 C) to surface Cu (which had bonds to 1 O)": {"ang": [1.86], "bond_index_ICOBI": [0.29]}}, "height_of_its_lowest_O_over_the_outermost_O_ang": 1.22, "its_most_changed_bonds_free_and_adsorbed_ang": {"C–O": [[1.21, 1.238]], "C–C": [[1.509, 1.482], [1.509, 1.487]], "C–H": [[1.087, 1.101], [1.093, 1.088], [1.092, 1.096], [1.092, 1.094]]}, "largest_move_in_the_slab_but_for_H_ang": {"Cu": 1.09}, "shortest_distance_to_its_periodic_images_ang": 8.25}, "parts_of_the_energy_eV": {"straining_the_slab": 0.44, "straining_the_adsorbate": 0.09, "joining_the_two_in_those_shapes": -1.84}, "rVV10's_term_within_the_whole_eV": -0.27, "bader_charges_e": {"net_on_the_adsorbate's_atoms": 0.03, "at_its_closest_bonds_before_and_after": {"adsorbate O (which had bonds to 1 C)": [-1.19, -1.21], "surface Cu (which had bonds to 1 O)": [0.33, 0.61]}}, "dipole_of_the_free_adsorbate_debye": 3.07, "shift_of_the_vacuum_level_on_adsorption_eV": -1.21, "structure": {"about": "In Å, from the slab's nearest atom, with z along the outward normal.", "cell_ang": [[11.965, 0.0, 0.0], [-5.982, 10.362, 0.0], [0.0, 0.0, 30.0]], "adsorbate": ["C 0.47 -0.88 4.05", "C 0.57 -0.07 2.81", "C 1.40 1.16 2.80", "O -0.02 -0.46 1.80", "H 1.47 -1.20 4.35", "H 0.09 -0.26 4.87", "H -0.17 -1.74 3.90", "H 0.84 1.98 2.34", "H 2.27 0.97 2.15", "H 1.75 1.44 3.80"], "nearest_atoms_of_the_slab": ["Cu 0.00 0.00 0.00", "O -0.31 3.15 0.61", "Cu 3.07 0.29 -0.19", "Cu 1.24 2.69 -0.22", "O 2.99 2.12 -0.46", "O 3.14 -1.39 0.48", "Cu 1.66 -2.20 -0.18", "Cu -1.59 -2.62 -0.05", "Cu -1.78 2.31 0.01", "O 0.12 -3.18 -0.45", "O -0.21 0.22 -1.81", "O -3.17 -2.08 0.63", "Cu -3.32 -0.42 -0.07", "Cu 4.55 3.04 -0.09"]}}, "orbital_levels_from_the_vacuum_eV": {"about": "A thin slab's edges differ from a thick crystal's, and may be those of either face. An empty level within 1.2 eV of the vacuum is left out.", "r²SCAN+rVV10": {"free_adsorbate": {"highest_filled": -5.9, "lowest_empty": -1.28}, "clean_slab_on_the_mesh": {"highest_filled": -5.04, "lowest_empty": -4.18}, "with_the_adsorbate_on_the_mesh": {"highest_filled": -3.83, "lowest_empty": -2.92, "shares_of_those_on_the_adsorbate": [0.0, 0.01]}}, "HSE06": {"free_adsorbate": {"highest_filled": -6.85}, "clean_slab_on_the_mesh": {"highest_filled": -5.63, "lowest_empty": -3.61}, "with_the_adsorbate_on_the_mesh": {"highest_filled": -4.43, "lowest_empty": -2.35, "shares_of_those_on_the_adsorbate": [0.0, 0.01]}}}, "runs_below": "They are those on the slab with its adsorbate, and any that ran out of memory. The references' had like inputs, and are left out with their warnings. The first steps were stopped after six on purpose, which the DFT code can call a failure.", "run_times": ["relaxations with a learned potential, and not DFT, 2 runs (106 atoms): 36 to 43 s each on one shared H100.", "search for poses with the learned potential PET-MAD-S 1.6.0 and D3, 2 runs (106 atoms): 1,316 to 1,455 s each on 16 vCPUs (AMD EPYC).", "r²SCAN+rVV10 first steps from several poses in the DFT code, 6 runs (106 atoms): 182 to 1,452 s each on 8 vCPUs (AMD EPYC, Intel Xeon).", "r²SCAN+rVV10 relaxation, 8 runs (106 atoms): 64 to 638 s each on 8 vCPUs (AMD EPYC, Intel Xeon).", "r²SCAN+rVV10 single point, 3 runs (106 atoms): 1,142 to 1,189 s each on 8 vCPUs (Intel Xeon).", "run in the DFT code that needed more memory, 2 runs: 375 to 722 s each on 8 vCPUs (AMD EPYC).", "r²SCAN+rVV10 single point (106 atoms): 620 s on 16 vCPUs (Intel Xeon).", "rev-vdW-DF2 and RPBE single points (106 atoms): 45 s on 8 vCPUs (AMD EPYC).", "HSE06 single point (106 atoms): 615 s on 8 vCPUs (AMD EPYC).", "ωB97M-V single point (106 atoms): 1,122 s on 16 vCPUs (AMD EPYC)."]}